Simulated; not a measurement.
{"formula": "Tl4Y3NpS8", "space_group": "R-3m", "property": "effective masses", "method": {"name": "r²SCAN+rVV10 without spin–orbit coupling or phonons, as the bare bands' conductivity masses, averaged over each edge's carriers at 300 K", "program": "The DFT code and BoltzTraP2 26.3.1", "known_error": "We have no test on magnets or on f bands, whose masses depend strongly on the functional."}, "notes": ["A carrier's mass is the harmonic mean over directions.", "The distance to the next band is the least at one k-point, among the states within 0.1 eV of the edge.", "The masses are averaged over magnetic domains.", "The moments are held in their order, which a real crystal may have lost at 300 K. Another order, even of nearly the same energy, can halve or double a heavy mass.", "Values are capped at 50 mₑ. A heavier mass is only rough, and the interpolation's noise can make it far too light.", "The calculated cell is nearly 8 copies of a smaller one. That folds the bands, so the next band can be the same one, brought from another wavevector.", "In reality an actinide's 5f bands are much changed by spin–orbit coupling and by correlation, which are left out, so the figures for any edge that is made of them are only a rough guide.", "The remaining notes are on the crystal's structure and ground state.", "A partly filled 5f shell has several states in r²SCAN, and a calculation can end in one that is up to 0.1 eV per atom above the lowest, with another gap and another ranking of the magnetic orders.", "The ground state's moments on neptunium are the spins alone, without the orbital moments that spin–orbit coupling brings. The real moments on neptunium, and their order, may be quite different, or they may vanish.", "r²SCAN puts the filled 5f levels of neptunium too high and the empty ones too low, so the real gap may be much wider than r²SCAN's.", "With spin–orbit coupling a gap in r²SCAN+rVV10 is usually too narrow, so it needn't be nearer the real one than the gap without.", "r²SCAN+rVV10 can choose the wrong magnetic order, or give one to a crystal that really has none."], "caution": "Some of these results are doubtful; see the notes after them.", "values": {"electron_mass_mₑ": 0.98, "electron_masses_by_direction_mₑ": {"in the ab plane": 1.2, "along c": 0.68}, "electron_density_of_states_mass_mₑ": 1.1, "effective_density_of_conduction_states_at_300_K_per_cm3": 2.9e+19, "distance_to_the_next_conduction_band_of_its_spin_eV": 0.09, "hole_mass_mₑ": 2.0, "hole_masses_by_direction_mₑ": {"in the ab plane": 1.4, "along c": "over 50"}, "hole_density_of_states_mass_mₑ": 4.5, "effective_density_of_valence_states_at_300_K_per_cm3": 2.4e+20, "distance_to_the_next_valence_band_of_its_spin_eV": 0.05}, "structure": {"cell": {"a": 8.053, "c": 22.311}, "sites": [["Tl", "3a", 0, 0, 0], ["Tl", "9e", 0.5, 0, 0], ["Y", "9d", 0.5, 0, 0.5], ["Np", "3b", 0, 0, 0.5], ["S", "6c", 0, 0, 0.2332], ["S", "18h", 0.164, 0.836, 0.0996]], "relaxed_in": "r²SCAN+rVV10", "starting_structure": "a calculated one from the Alexandria database"}, "ground_state": {"method": "r²SCAN+rVV10", "program": "dft", "energy_above_hull_meV_per_atom": 4, "magnetic_order": "antiferromagnetic"}, "notes_on_the_results": {"notes": ["Holes: 1.36 mₑ in the ab plane and 150 along c, with a harmonic mean of 2.04. Their density-of-states mass, with all bands and valleys, is 4.52 mₑ. At the edge's own wavevector, the next band of its spin lies 0.11 eV lower. Among the states within 0.1 eV of the edge, that vertical distance falls to about 0.05 eV.", "The gap of these bands, 1.23 eV, is well under HSE06's, 2.07, so their edges may be other states than the real ones, or have other shapes.", "The remaining notes are on the crystal's structure and ground state.", "The ground state's band edges weren't searched for again with spin–orbit coupling, so its gap with that may be too wide."]}, "run_times": {"this_property": ["r²SCAN+rVV10 single point with band energies, 5 runs (32 atoms, 64 k-points, spin-polarised): from 3.4 min (bands at 21 k-points) to 14 min (bands at 320 k-points) on 16 vCPUs (Intel Xeon), summing to 46 min.", "BoltzTraP2, band interpolation and Boltzmann transport (32 atoms, 26 bands, 396 irreducible k-points): 5 s on 4 vCPUs (Intel Xeon).", "Together these used 12 vCPU-hours."]}}